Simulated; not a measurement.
{"formula": "Ce6Si4S17", "space_group": "P-1", "property": "relaxed structure and ground state", "method": {"name": "revPBE+D3", "program": "dft", "in_general": "The crystal is relaxed with density functional theory in a plane-wave PAW code, using revPBE+D3, with spin. That is revPBE, a GGA functional, with the D3(BJ) correction for dispersion forces. DFT starts from a learned potential's guess (PET-MAD or PET-OMat) where that lies near the starting structure, and from the starting structure too where the guess goes far. A few collinear magnetic orders are tried wherever a moment survives, and the relaxation keeps the starting symmetry unless such an order lowers it. All this is at 0 K, for perfectly ordered crystals, without zero-point energy, spin–orbit coupling or a Hubbard U."}, "notes": ["Ce's 4f electrons are in the valence. Functionals often place such levels poorly, and we haven't tested revPBE+D3 on them."], "structure": {"cell": {"a": 8.81, "b": 9.855, "c": 14.077, "alpha": 82.01, "beta": 87.13, "gamma": 89.79}, "sites": [["Ce", "2i", 0.0218, 0.2672, 0.4596], ["Ce", "2i", 0.0815, 0.5799, 0.1665], ["Ce", "2i", 0.104, 0.886, 0.8178], ["Ce", "2i", 0.328, 0.917, 0.3417], ["Ce", "2i", 0.3751, 0.5694, 0.6731], ["Ce", "2i", 0.4463, 0.2401, -0.0004], ["Si", "2i", 0.2303, 0.9373, 0.098], ["Si", "2i", 0.2505, 0.006, 0.5855], ["Si", "2i", 0.252, 0.5605, 0.9212], ["Si", "2i", 0.2716, 0.5591, 0.3947], ["S", "2i", 0.0036, 0.8708, 0.1096], ["S", "2i", 0.0093, 0.9973, 0.6217], ["S", "2i", 0.0372, 0.6477, 0.9519], ["S", "2i", 0.0719, 0.6468, 0.722], ["S", "2i", 0.0996, 0.7026, 0.345], ["S", "2i", 0.182, 0.4795, 0.5351], ["S", "2i", 0.2463, 0.1174, 0.1677], ["S", "2i", 0.2599, 0.3831, 0.8476], ["S", "2i", 0.2971, 0.8114, 0.5419], ["S", "2i", 0.295, 0.4095, 0.3011], ["S", "2i", 0.3163, 0.141, 0.4614], ["S", "2i", 0.3241, 0.9808, 0.9542], ["S", "2i", 0.3422, 0.5017, 0.0581], ["S", "2i", 0.3532, 0.0405, 0.7113], ["S", "2i", 0.3672, 0.78, 0.1693], ["S", "2i", 0.3882, 0.7161, 0.8362], ["S", "2i", 0.4835, 0.6558, 0.3999]], "relaxed_in": "revPBE+D3", "starting_structure": "a measured one from the Crystallography Open Database", "before_relaxation": {"space_group": "P-1", "cell": {"a": 8.958, "b": 10.002, "c": 14.265, "alpha": 82.19, "beta": 86.89, "gamma": 89.51}, "sites": [["Ce", "2i", 0.0225, 0.2687, 0.4591], ["Ce", "2i", 0.0816, 0.5789, 0.1666], ["Ce", "2i", 0.1061, 0.8846, 0.8183], ["Ce", "2i", 0.3303, 0.9135, 0.3421], ["Ce", "2i", 0.372, 0.569, 0.6733], ["Ce", "2i", 0.4467, 0.2395, 0.0006], ["Si", "2i", 0.2311, 0.9382, 0.0987], ["Si", "2i", 0.25, 0, 0.5846], ["Si", "2i", 0.2513, 0.559, 0.9227], ["Si", "2i", 0.2735, 0.5567, 0.3949], ["S", "2i", 0.0097, 0.8719, 0.1133], ["S", "2i", 0.0137, 0.9964, 0.6229], ["S", "2i", 0.0422, 0.6473, 0.9524], ["S", "2i", 0.0718, 0.6453, 0.721], ["S", "2i", 0.1059, 0.7, 0.346], ["S", "2i", 0.1841, 0.4821, 0.5327], ["S", "2i", 0.2477, 0.1134, 0.1681], ["S", "2i", 0.2585, 0.3851, 0.8502], ["S", "2i", 0.2946, 0.8095, 0.5402], ["S", "2i", 0.2972, 0.4107, 0.3047], ["S", "2i", 0.3117, 0.1351, 0.4627], ["S", "2i", 0.3215, 0.9808, 0.9572], ["S", "2i", 0.3407, 0.5015, 0.0567], ["S", "2i", 0.3555, 0.0297, 0.7074], ["S", "2i", 0.3674, 0.7844, 0.1666], ["S", "2i", 0.3855, 0.7114, 0.8395], ["S", "2i", 0.4818, 0.652, 0.3981]]}}, "values": {"volume_Å3_per_atom": 22.39, "density_g_per_cm3": 4.12, "formation_energy_eV_per_atom": -1.503, "band_gap_eV": 0.13, "least_direct_gap_eV": 0.13, "magnetic_order": "ferrimagnetic", "net_spin_moment_μB_per_formula_unit": 5.0, "largest_atomic_spin_moment_μB": 1.0}, "measured": ["Measured at an unlisted temperature: a = 8.958 Å, b = 10.002 Å, c = 14.265 Å, α = 82.19°, β = 86.89° and γ = 89.51° (Gauthier et al., Chemistry of Materials 15, 828, 2003; COD 4002576). The relaxed volume is 4.4% smaller. In the measured cell, the relaxed fractional coordinates put every atom within 0.13 Å of its measured place."], "notes_on_the_results": {"notes": ["Relaxed Ce₆Si₄S₁₇: space group P-1, 54 atoms in the primitive cell, 22.39 Å³ per atom, 4.12 g/cm³", "Neighbours: Ce1 and Ce2 have 9 S at 2.75 to 3.37 Å. Ce3, Ce4 and Ce6 have 8 S at 2.85 to 3.15 Å. Ce5 has 7 S at 2.83 to 2.99 Å [1 more S at 3.89 Å]. Si1, Si2, Si3 and Si4 have 4 S at 2.10 to 2.16 Å [SiS₄ tetrahedron, angles 102 to 119°]. S1, S11, S14 and S17 have 1 Si at 2.10 to 2.11 Å and 2 Ce at 2.83 to 2.96 Å. S2 has 1 Si at 2.16 Å and 4 Ce at 2.98 to 3.25 Å. S3, S5, S6, S7, S8, S9, S12, S13, S15 and S16 have 1 Si at 2.13 to 2.15 Å and 3 Ce at 2.85 to 3.21 Å. S4 has 4 Ce (1 at 2.75, 2 at 2.85 and 1 at 2.90 Å). S10 has 1 Si at 2.11 Å and 3 Ce (1 at 2.96, 1 at 3.07 and 1 at 3.37 Å). The shortest Ce–Si distance is 3.49 Å.", "Formation energy: −1.503 eV per atom, from fcc Ce (space group Fm-3m), Si (space group Fd-3m) and orthorhombic S₈ (space group Fddd).", "Magnetism: undecided, since the lowest states are too close to rank with confidence. One has a net moment of 6.0 μB per formula unit, and the results here are for another, which is ferrimagnetic, with a net moment of 5.00 μB per formula unit (μ₀M = 0.096 T). Spins are opposed in half of the Ce1–Ce5 pairs at 4.25 Å and in none of the Ce1–Ce4 pairs at 4.29 Å. The pairs that S bridges at over 140° are Ce–S–Ce at 5.48 Å (143°) and 5.57 Å (151°), half opposed; Ce–S–Ce at 5.52 Å (144 to 146°), 1/6 opposed; and Ce–S–Ce at 5.62 to 5.93 Å (144 to 152°), all parallel. The moments within atomic spheres, whose radii are about 0.4 of each atom's shortest bond and so grow with it, are Ce1 0.92, Ce2 0.97, Ce3 0.97, Ce4 0.99, Ce5 ±0.98, Ce6 1.00 μB.", "This is the lowest state found from 52 collinear starts. On the structure relaxed from parallel spins, rougher runs with fewer k-points give the states these energies in meV per Ce, by the share of pairs that are opposed: none of Ce1–Ce5 at 4.25 Å, none of Ce1–Ce4 at 4.29 Å, all of Ce3–Ce5 at 4.56 Å, none of Ce2–Ce5 at 4.65 Å, none of Ce4–Ce5 at 5.42 Å, all at 5.48 Å and all of Ce2–Ce5 at 5.50 Å, −6.0; all of Ce1–Ce5 at 4.25 Å, all of Ce1–Ce4 at 4.29 Å, none of Ce3–Ce5 at 4.56 Å, all of Ce2–Ce5 at 4.65 Å, none of Ce4–Ce5 at 5.42 Å, all at 5.48 Å and none of Ce2–Ce5 at 5.50 Å, −5.3; none of Ce1–Ce5 at 4.25 Å, all of Ce1–Ce4 at 4.29 Å, all of Ce3–Ce5 at 4.56 Å, all of Ce2–Ce5 at 4.65 Å, all of Ce4–Ce5 at 5.42 Å, none at 5.48 Å and none of Ce2–Ce5 at 5.50 Å, −2.1; none of Ce1–Ce5 at 4.25 Å, none of Ce1–Ce4 at 4.29 Å, none of Ce3–Ce5 at 4.56 Å, all of Ce2–Ce5 at 4.65 Å, none of Ce4–Ce5 at 5.42 Å, none at 5.48 Å and all of Ce2–Ce5 at 5.50 Å, 0. The order that ends lowest has half of Ce1–Ce5 at 4.25 Å, none of Ce1–Ce4 at 4.29 Å, half of Ce3–Ce5 at 4.56 Å, half of Ce2–Ce5 at 4.65 Å, half of Ce4–Ce5 at 5.42 Å, half at 5.48 Å and half of Ce2–Ce5 at 5.50 Å opposed. With the full k-points, and relaxed only where that promised a gain, this state lies 1.7 meV per Ce below the state that parallel spins led to. Relaxing this order promised next to no gain, so its structure is the one to which the parallel start relaxed. Some spins of a parallel start turned over by themselves, so there is no relaxed parallel state to compare with. One of the rougher runs did end with its spins parallel, at −0.6 on the list's scale. The list leaves out further states, from −0.6 up.", "Band gap (revPBE+D3): 0.13 eV, direct. Both edges belong to the majority spin. That is in the zone of the magnetic cell, which is twice as large as the crystal's primitive cell and folds its bands."]}, "run_times": {"this_calculation": ["The learned potential PET-MAD, first guess at the structure, which DFT may not use (54 atoms): 14 s on 4 vCPUs (Intel Xeon).", "revPBE+D3 single point, 44 runs: from 15 s (54 atoms, 12 k-points, light settings) to 2.2 h (108 atoms, 9 k-points, spin-polarised, light settings) on 16 vCPUs, summing to 24 h.", "revPBE+D3 single point, 18 runs (spin-polarised): from 29 min to 4.8 h (both of those: 108 atoms, 9 k-points, light settings) on 32 vCPUs, summing to 41 h.", "revPBE+D3 relaxation, with its SCF unconverged (54 atoms, 18 k-points, spin-polarised): 13 min on 16 vCPUs (Intel Xeon).", "revPBE+D3 relaxation (54 atoms, 18 k-points, spin-polarised, 9 steps): 66 min on 32 vCPUs (AMD EPYC).", "revPBE+D3 single point, with its SCF unconverged, 23 runs (spin-polarised): from 2.6 min (54 atoms, 12 k-points, light settings) to 50 min (108 atoms, 18 k-points) on 16 vCPUs, summing to 5.1 h.", "revPBE+D3 single point, out of memory (108 atoms, 3×3×3 k-mesh, spin-polarised): 2 s on 32 vCPUs (AMD EPYC).", "revPBE+D3 single point with band energies, with its SCF unconverged, 6 runs (108 atoms, 18 k-points, spin-polarised): from 75 min (bands at 46 k-points) to 3.6 h (bands at 22 k-points) on 16 vCPUs, summing to 13 h.", "revPBE+D3 single point with band energies, 3 runs (108 atoms, 18 k-points, spin-polarised): from 2.8 h to 4.5 h (both of those: bands at 46 k-points) on 32 vCPUs (AMD EPYC), summing to 11 h.", "s-dftd3, D3 dispersion energies at several volumes (54 atoms): 2 s on 4 vCPUs (AMD EPYC).", "Together these used 2404 vCPU-hours."]}}